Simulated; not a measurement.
{"formula": "Bi5O7(NO3)", "space_group": "P2_1/c", "property": "point defect", "of": {"defect": "O vacancy", "site": ["O", "4e", 0.4805, 0.7427, 0.7164]}, "method": {"name": "DD-RSH-CAM supercell at one k-point, with the atoms held where r²SCAN left them after a search in PBEsol, and corrected for its size", "program": "VASP 6.6.1, with our DFT code for the band gap and the permittivities, and pydefect 0.10.1 for the correction", "known_error": "Seven anion vacancies' levels were 0.2 eV from measured ones on average."}, "notes": ["The exact exchange is cut off at 8.0 Å, the radius of a sphere of the supercell's volume, but the nearest images lie only 8.7 Å apart. A bond's or an ion's electrons spread over an Å or two, so they partly exchange with their own copies, which lowers the valence band, and can put a level in DD-RSH-CAM too high in the gap by perhaps 0.2 eV."], "caution": "Some of these results are doubtful; see the notes after them.", "values": {"stable_charges": null, "transition_levels": null}, "structure": {"cell": {"a": 8.644, "b": 23.362, "c": 5.559, "beta": 108.34}, "sites": [["Bi", "4e", 0.0013, 0.2014, 0.1984], ["Bi", "4e", 0.3018, 0.5613, 0.4132], ["Bi", "4e", 0.3476, 0.6879, 0.905], ["Bi", "4e", 0.3478, 0.189, 0.8778], ["Bi", "4e", 0.3622, 0.0615, 0.4013], ["N", "4e", 0.0035, 0.0741, 0.6867], ["O", "4e", 0.0692, 0.6105, 0.9789], ["O", "4e", 0.0685, 0.5302, 0.7821], ["O", "4e", 0.145, 0.7453, 0.6602], ["O", "4e", 0.1496, 0.083, 0.8171], ["O", "4e", 0.1596, 0.234, 0.6006], ["O", "4e", 0.2525, 0.641, 0.529], ["O", "4e", 0.3986, 0.1455, 0.5705], ["O", "4e", 0.4579, 0.5291, 0.7729], ["O", "4e", 0.4805, 0.7427, 0.7164], ["O", "4e", 0.4877, 0.5968, 0.2937]], "relaxed_in": "r²SCAN", "starting_structure": "a measured one from the Crystallography Open Database"}, "ground_state": {"method": "r²SCAN", "program": "our DFT code", "energy_above_hull_meV_per_atom": 0, "magnetic_order": "none"}, "notes_on_the_results": {"notes": ["Charges from +2 to 0 were calculated, in a supercell of 128 atoms whose images lie 8.7 Å apart. There, at one mean-value k-point, away from Γ, VASP relaxed nine defect structures with PBEsol, and then, with r²SCAN, the best at each charge that the defect held. A relaxation stops, often at its first step in the second functional, once it is predicted to gain under 4 meV more in the first or 8 meV in the second, and that gain is counted. One that runs out of steps may have up to 50 meV left. The size correction (after Kumagai and Oba) uses a static permittivity of 18 to 24 by axis. Of two sites it is on the one that is lowest at a charge of +2, by 1.19 eV in PBEsol. Its other charges were started only there, and on another site its levels may differ. Of the ten sites that O has, only three were calculated.", "VASP then ran DD-RSH-CAM on three of the defect's structures and on the perfect cell, with the atoms held. Those are the states that were stable in r²SCAN or might become so, and the hybrid hasn't tested any other charge. The valence-band top is the perfect cell's highest level, moved by r²SCAN's step from its k-point to the true top, and the gap of 5.0 eV is DD-RSH-CAM's by our DFT code. These values leave out spin–orbit coupling, which narrows the ground state's gap by 0.06 eV. DD-RSH-CAM's share of exact exchange falls from 100% at short range to 22% at long range, which is the inverse of the crystal's electronic permittivity, and is half way between at 0.4 Å.", "Its levels in DD-RSH-CAM aren't settled, since the exact exchange reaches too far for a supercell of this shape.", "Counting from the valence-band top, the study from r²SCAN's energies, in HSE06's gap of 3.9 eV, has (+2/0) at 2.47 eV. That puts (+2/0) 1.44 eV below HSE06's conduction-band bottom.", "These further numbers aren't settled. By DD-RSH-CAM's own states, at +2, +1 and 0, (+2/0) lies 1.87 eV below the conduction-band bottom.", "The remaining notes are on the crystal's structure and ground state.", "Without spin–orbit coupling, a wide gap in r²SCAN of an oxide of Bi is typically within about 10% of the measured edge of absorption."]}, "run_times": {"this_property": ["Our DFT code, r²SCAN DFPT permittivity and Born charges with their ground state (64 atoms, 12 k-points, further k-points of its own for the field's response): 2.0 min on 16 vCPUs (AMD EPYC).", "Our DFT code, RPA@r²SCAN dielectric matrix at one q-point with its ground state (64 atoms, 2 k-points, 4,445 empty bands, 100 eV screening cutoff): 15 min on 16 vCPUs (AMD EPYC).", "Our DFT code, DD-RSH-CAM single point (64 atoms, 6 k-points): 4.7 min on 32 vCPUs (Intel Xeon).", "Our DFT code, DD-RSH-CAM's screened stand-in single point with band energies (64 atoms, 6 k-points, bands at 1 k-point): 4.9 min on 32 vCPUs (AMD EPYC).", "Our DFT code, r²SCAN single point, 2 runs (64 atoms): 11 s (12 k-points) and 36 s (40 k-points) on 16 vCPUs (AMD EPYC).", "Our DFT code, HSE06 single point with band energies (64 atoms, 6 k-points, bands at 1 k-point): 5.1 min on 32 vCPUs (AMD EPYC).", "Our DFT code, r²SCAN single point with band energies (64 atoms, 20 k-points, bands at 4 k-points): 26 s on 16 vCPUs (AMD EPYC).", "Our DFT code, r²SCAN DFPT Γ-point phonons, permittivity and Born charges with their ground state (64 atoms, 12 k-points, further k-points of its own for the field's response): 8.8 min on 16 vCPUs (AMD EPYC).", "Our DFT code, r²SCAN DFPT Γ-point phonons with their ground state (64 atoms, 40 k-points): 58 min on 16 vCPUs (AMD EPYC).", "pydefect, finite-size charge corrections, 10 runs: 2 to 4 s each on 4 vCPUs, summing to 28 s.", "Its runs, timed or not, include those on the perfect crystal, and the semilocal search for the defect's structures."]}}